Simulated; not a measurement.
{"formula": "CrMnFeGe", "space_group": "F-43m", "property": "magnetic ground state among collinear orders", "method": {"name": "r²SCAN", "program": "dft", "known_error": "On metals of V to Ni other than oxides and halides in our tests, it told rightly whether a magnet has a net moment or is an antiferromagnet in 82 of 96, made strong magnets' net moments 14% too large on average, and gave moments to 13 of 22 that have no magnetic order. Its competing phases and elements may have used any of our builds. Put on one zero, their energies agreed within 0.13 meV per atom in nine of ten, but about one magnetic run in fifty ended in another state."}, "notes": ["The moments are spins alone, and a site's is that within a sphere whose radius is about 0.4 of its atom's shortest bond.", "The polarisation is averaged over about 0.1 eV.", "Moments that are too large can reverse the polarisation's sign, as they do in iron.", "r²SCAN puts the magnetic metals Cr, Fe and Co too low in energy beside many of their compounds, so one that has been made can seem unstable, most of all where that element is among its competing phases.", "In our tests r²SCAN made most magnetic metals' net moments too large, a few by over half. A weak moment can be several times too large, and even a large one may not be real."], "caution": "Some of these results are doubtful; see the notes after them.", "structure": {"cell": {"a": 5.868}, "sites": [["Cr", "4a", 0, 0, 0], ["Mn", "4c", 0.25, 0.25, 0.25], ["Fe", "4b", 0.5, 0.5, 0.5], ["Ge", "4d", 0.75, 0.75, 0.75]], "relaxed_in": "r²SCAN", "starting_structure": "a calculated one from the Open Quantum Materials Database"}, "values": {"magnetic_order": "ferrimagnetic", "kind_of_order_is_decided_in_this_method": true, "net_moment_μB_per_formula_unit": 1.03, "magnetisation_T": 0.24, "site_moments_μB": {"Cr": -2.82, "Mn": 3.39, "Fe": 0.65, "Ge": 0.04}, "spin_polarisation_at_fermi_level_percent": 89, "list_of_orders": [{"order": "the ground state's order (spins opposed in all of the Cr–Mn pairs at 2.54 Å and all of the Cr–Fe pairs at 2.93 Å)", "energy_meV_per_magnetic_atom": 0}, {"order": "spins opposed in 3/4 of the Cr–Mn pairs at 2.54 Å and half of the Cr–Fe pairs at 2.93 Å (2.1 μB on Fe)", "energy_meV_per_magnetic_atom": 113}, {"order": "spins opposed in 3/4 of the Cr–Mn pairs at 2.54 Å and half of the Cr–Fe pairs at 2.93 Å (2.2 μB on Fe)", "energy_meV_per_magnetic_atom": 113}]}, "ground_state": {"method": "r²SCAN", "program": "dft", "energy_above_hull_meV_per_atom": 70}, "notes_on_the_results": {"notes": ["By their coarse meshes of k-points, the list's energies can be several meV off.", "Spins are opposed in all of the Cr–Mn pairs at 2.54 Å and in none of the Fe–Mn pairs at 2.54 Å.", "This is the lowest state found from 15 collinear starts. The list's distances and energies, per Cr or Mn or Fe atom, are from rougher runs with fewer k-points, on the structure relaxed from parallel spins. Some spins of a parallel start turned over by themselves, so there is no relaxed parallel state to compare with. The list leaves out further states, from +210 up.", "It isn't a half-metal: the minority spin has a gap of 0.79 eV, but the Fermi level lies 0.20 eV below it."]}}